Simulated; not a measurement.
{"formula": "In3SnSe4", "space_group": "I4/mmm", "property": "orbital make-up of the electronic states", "method": {"name": "r²SCAN+rVV10, with Löwdin's projections of the states", "program": "our DFT code", "known_error": "In our tests on 61 crystals, our DFT code and VASP agreed within 0.05 eV on a centre and 1 point on a share nine times in ten, but another choice of orbitals often changes a share by 10 to 60% of itself, and typically moves a centre by 0.1 eV, or by 0.3 for an early metal's d and 0.7 for a metal's p."}, "notes": ["Our DFT code projects the states on free atoms' orbitals, made orthogonal by Löwdin's method, and our own script averages over energy, so counts and shares are approximate.", "A shell's centre is the mean energy of the middle 80% of its filled states, over all its element's atoms, and its marks are the means around their 10% and 90% points. Its count includes its share of the bonds, so a formally empty shell has one too.", "Energies are from the Fermi level, and states are counted down to −17 eV. A shell may have gaps between its marks, so its centre is a mean and needn't be a level. Weight in a distant band can pull a mark far out, and the centre too.", "Densities of states are of both spins, and are converged to about 5%, except beside narrow peaks and in dips. Those at the Fermi level are averaged over about 0.1 eV, so beside a steep edge they take in its tail.", "The rest of the states lies in shells that aren't named, such as most elements' outer s, or in no orbital, as between the atoms.", "These states are calculated without spin–orbit coupling, which would split In 5p, Se 4p and Sn 5p."], "structure": {"cell": {"a": 5.865, "c": 11.775}, "sites": [["In", "2a", 0, 0, 0], ["In", "4d", 0, 0.5, 0.25], ["Sn", "2b", 0, 0, 0.5], ["Se", "4c", 0, 0.5, 0], ["Se", "4e", 0, 0, 0.2481]], "relaxed_in": "r²SCAN+rVV10", "starting_structure": "a calculated one from the Alexandria database"}, "values": {"filled_shells": {"In 5s": {"electrons_per_atom": 1.4, "centre_eV": -4.65, "lower_mark_eV": -8.4, "upper_mark_eV": -0.4}, "In 5p": {"electrons_per_atom": 1.4, "centre_eV": null, "lower_mark_eV": null, "upper_mark_eV": -1.6}, "Sn 5s": {"electrons_per_atom": 1.8, "centre_eV": -6.25, "lower_mark_eV": -9.3, "upper_mark_eV": -1.1}, "Sn 5p": {"electrons_per_atom": 1.8, "centre_eV": null, "lower_mark_eV": null, "upper_mark_eV": -1.2}, "Se 4p": {"electrons_per_atom": 4.4, "centre_eV": -3.79, "lower_mark_eV": -6.6, "upper_mark_eV": -1.8}}, "states_at_the_fermi_level_per_eV_per_atom": 0.42, "mean_states_per_eV_per_atom_in_ranges_from_the_fermi_level": {"−1.5 to 0 eV": 0.29, "−0.3 to 0 eV": 0.4, "0 to 0.3 eV": 0.42, "0 to 1.5 eV": 0.29}, "shares_at_the_fermi_level_percent": {"In 5s": 38, "Se 4p": 38, "In 5p": 12, "Sn 5p": 5, "Sn 5s": 1, "the rest": 5}, "states_at_the_fermi_level_per_eV_per_atom_of_its_element": {"In 5s": 0.42, "In 5p": 0.13, "Sn 5s": 0.042, "Sn 5p": 0.17, "Se 4p": 0.31}}, "ground_state": {"method": "r²SCAN+rVV10", "program": "our DFT code", "energy_above_hull_meV_per_atom": 98, "magnetic_order": "none"}, "notes_on_the_results": {"notes": ["Part of In 5p lies far down, among the s bands, which pull its lower mark down to −14.1 eV, and can pull its centre too, which comes out at −6.02 eV, so neither is given as a value.", "Part of Sn 5p lies far down, among the s bands, which pull its lower mark down to −12.9 eV, and can pull its centre too, which comes out at −4.74 eV, so neither is given as a value.", "Within 1.5 eV of the Fermi level the density of states, per eV and atom and averaged over about 0.1 eV, is highest (0.43) at +0.10 eV. It stays above half of that from −1.33 to +1.03 eV. Within 1.5 eV of the Fermi level it is lowest (0.10) at +1.15 eV."]}, "run_times": {"this_property": ["Our DFT code, r²SCAN+rVV10 single point with density of states (8 atoms, 7×7×7 k-mesh, 13×13×13 k-mesh for the density of states): 33 s on 16 vCPUs (Intel Xeon)."]}}